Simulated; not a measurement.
{"formula": "K3NbO(HF2)F5", "space_group": "C2/c", "property": "effective masses", "method": {"name": "r²SCAN without spin–orbit coupling or phonons, as the bare bands' conductivity masses, averaged over each edge's carriers at 300 K", "program": "The DFT code and BoltzTraP2 26.3.1"}, "notes": ["A carrier's mass is the harmonic mean over directions.", "The distance to the next band is the least at one k-point, among the states within 0.1 eV of the edge.", "A density-of-states mass gives the effective density of states at 300 K, and can lie under the conductivity mass where a band isn't parabolic.", "Values are capped at 50 mₑ. A heavier mass is only rough, and the interpolation's noise can make it far too light.", "Coordinates of k are in the reciprocal axes of the conventional cell.", "The remaining notes are on the crystal's structure and ground state.", "In a wide-gap oxide of Ti, V, Nb, Ta, Mo or W, the gap in r²SCAN is typically 0 to 15% below the measured edge of absorption, by our tests."], "caution": "Some of these results are doubtful; see the notes after them.", "structure": {"cell": {"a": 8.86, "b": 13.758, "c": 6.832, "beta": 92.94}, "sites": [["K", "4e", 0, 0.1459, 0.25], ["K", "8f", 0.2224, 0.3965, 0.2183], ["Nb", "4e", 0, 0.6707, 0.25], ["O", "4e", 0, 0.5438, 0.25], ["H", "4a", 0, 0, 0], ["F", "4e", 0, 0.822, 0.25], ["F", "8f", 0.0341, 0.3128, 0.4691], ["F", "8f", 0.1267, 0.0111, 0.4994], ["F", "8f", 0.2166, 0.3114, 0.8133]], "relaxed_in": "r²SCAN", "starting_structure": "a calculated one from the Materials Project"}, "values": {"electron_mass_mₑ": "over 50", "electron_masses_by_direction_mₑ": {"at 5° from [10−1]": 41, "at 20° from [101]": "over 50", "along b": "over 50"}, "electron_density_of_states_mass_mₑ": 26, "effective_density_of_conduction_states_at_300_K_per_cm3": 3.3e+21, "conduction_bottom_at": "zone-boundary point k = (0, 1, 0)", "distance_to_the_next_conduction_band_eV": 0.0, "hole_mass_mₑ": 22, "hole_masses_by_direction_mₑ": {"along b": 11, "at 15° from [10−1]": 46, "at 21° from the normal to the ab plane": "over 50"}, "hole_density_of_states_mass_mₑ": 16, "effective_density_of_valence_states_at_300_K_per_cm3": 1.6e+21, "valence_top_at": "Γ", "distance_to_the_next_valence_band_eV": 0.0}, "ground_state": {"method": "r²SCAN", "program": "dft", "energy_above_hull_meV_per_atom": 16, "magnetic_order": "none"}, "notes_on_the_results": {"notes": ["The conduction band comes within 0.02 eV of its bottom at Γ too.", "Electrons, whose edge lies at the zone-boundary point k = (0, 1, 0): 41.2 mₑ at 5° from [10−1], 210 at 20° from [101] and 1200 along b, with a harmonic mean of 100. Their band comes within 0.02 eV of that edge at Γ, where the gap counts as direct. Their density-of-states mass, with all bands and valleys, is 25.9 mₑ. At the edge's own wavevector, the next band lies 0.06 eV higher. Among the states within 0.1 eV of the edge, that vertical distance falls to zero.", "HSE06 puts the valence top at zone-boundary point k = (0, 1, 0), so the holes' masses may differ from these."], "on_the_method": {"known_error": "We have no test on bands as narrow as its electrons' and holes', whose masses depend strongly on the functional, and whose real carriers often hop as small polarons."}}, "run_times": {"this_property": ["r²SCAN single point with band energies, 4 runs (26 atoms, 24 k-points): from 16 s (bands at 42 k-points) to 38 s (bands at 320 k-points) on 16 vCPUs (AMD EPYC), summing to 1.8 min.", "BoltzTraP2, band interpolation and Boltzmann transport (26 atoms, 8 bands, 156 irreducible k-points): 4 s on 4 vCPUs (Intel Xeon).", "Together these used 29 vCPU-minutes."]}}